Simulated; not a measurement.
{"formula": "Sr2Ag3Zn5", "space_group": "P-4m2", "property": "electric field gradients and quadrupole couplings", "method": {"name": "r²SCAN", "program": "dft", "known_error": "In our tests on 74 crystals, 83 quadrupole couplings of various elements lay typically 10% from the measured ones, and within 25% four times in five, though small ones can be far off."}, "caution": "Some of these results are doubtful; see the notes after them.", "structure": {"cell": {"a": 4.36, "c": 11.186}, "sites": [["Sr", "2g", 0, 0.5, 0.2573], ["Ag", "1a", 0, 0, 0], ["Ag", "2g", 0, 0.5, 0.8528], ["Zn", "1b", 0.5, 0.5, 0], ["Zn", "1c", 0.5, 0.5, 0.5], ["Zn", "1d", 0, 0, 0.5], ["Zn", "2g", 0, 0.5, 0.6176]], "relaxed_in": "r²SCAN", "starting_structure": "a calculated one from the Alexandria database"}, "values": {"sites": null}, "ground_state": {"method": "r²SCAN", "program": "dft", "energy_above_hull_meV_per_atom": 55, "magnetic_order": "none"}, "notes_on_the_results": {"notes": ["The gradients are for atoms at rest. Vzz is the tensor's principal value of largest size, in 10²¹ V/m², and η its asymmetry. C_Q is the size of eQVzz/h, for ⁶⁷Zn, which has spin 5/2 and Q = +122 mb (Stone, IAEA, INDC(NDS)-0833, 2021). A site's number counts its element's sites in the structure's order. None is given as a value, since a gradient at Zn didn't settle.", "At Zn1, Vzz = −0.75 along c and η = 0, so ⁶⁷Zn has C_Q = 2.22 MHz and its highest NQR line at 0.665 MHz.", "The gradient at Zn2 didn't settle, since its Vzz of about +0.15 changes by 0.12 on a coarser mesh of k-points.", "The gradient at Zn3 didn't settle, since its Vzz of about +0.02 changes by 0.21 on a coarser mesh of k-points.", "The gradient at Zn4 didn't settle, since its Vzz of about −0.11 changes by 0.23 on a coarser mesh of k-points.", "Vzz at other sites: Sr +1.92, Ag1 +1.59, Ag2 −5.74. Vzz at Ag1 is unsure, since it changes much with the k-points.", "At another element's site that isn't called unsure, a coarser mesh of k-points may change the gradient by up to a quarter, or by 0.04 × 10²¹ V/m² where it is small."]}, "run_times": {"this_property": ["r²SCAN single point with electric field gradients (10 atoms, 1,960 k-points): 34 s on 16 vCPUs (Intel Xeon).", "r²SCAN single point with electric field gradients (10 atoms, 864 k-points): 93 s on 4 vCPUs (Intel Xeon).", "Together these used 15 vCPU-minutes."]}}